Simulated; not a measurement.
{"formula": "K3Lu(PO4)2", "space_group": "P-3", "property": "electric field gradients and quadrupole couplings", "method": {"name": "r²SCAN", "program": "dft", "known_error": "In our tests on 74 crystals, 83 quadrupole couplings of various elements lay typically 10% from the measured ones, and within 25% four times in five, though small ones can be far off."}, "notes": ["The gradients are for atoms at rest. Vzz is the tensor's principal value of largest size. A coupling is the size of eQVzz/h, for the isotope's tabulated quadrupole moment Q (Stone, IAEA, INDC(NDS)-0833, 2021). A site's number counts its element's sites in the structure's order.", "Spin–orbit coupling is left out, which can move the gradients at and beside Lu. In our tests it moved some heavy elements' by next to nothing, and Bi's in Bi₂Se₃ by over half.", "The remaining notes are on the crystal's structure and ground state.", "The gap in r²SCAN is typically 20 to 30% too narrow, by our tests."], "values": {"sites": {"K1": {"Vzz_1e21_V_per_m2": -0.77, "asymmetry": 0.0, "Vzz_axis": "along c", "isotope": "39K", "quadrupole_coupling_size_MHz": 1.13, "highest_NQR_line_MHz": 0.563}, "K2": {"Vzz_1e21_V_per_m2": 1.6, "asymmetry": 0.0, "Vzz_axis": "along c", "isotope": "39K", "quadrupole_coupling_size_MHz": 2.33, "highest_NQR_line_MHz": 1.17}, "K3": {"Vzz_1e21_V_per_m2": 0.8, "asymmetry": 0.34, "Vzz_axis": "at 78° to its shortest bond (to O)", "isotope": "39K", "quadrupole_coupling_size_MHz": 1.16, "highest_NQR_line_MHz": 0.593}, "Lu1": {"Vzz_1e21_V_per_m2": 1.63, "asymmetry": 0.0, "isotope": "175Lu", "quadrupole_coupling_size_MHz": 137, "highest_NQR_line_MHz": 29.5}, "Lu2": {"Vzz_1e21_V_per_m2": 5.63, "asymmetry": 0.0, "isotope": "175Lu", "quadrupole_coupling_size_MHz": 475, "highest_NQR_line_MHz": 102}, "P": {"Vzz_1e21_V_per_m2": -2.65, "asymmetry": 0.21}, "O1": {"Vzz_1e21_V_per_m2": 8.7, "asymmetry": 0.05, "isotope": "17O", "quadrupole_coupling_size_MHz": 5.39, "highest_NQR_line_MHz": 1.61}, "O2": {"Vzz_1e21_V_per_m2": 7.68, "asymmetry": 0.1, "isotope": "17O", "quadrupole_coupling_size_MHz": 4.75, "highest_NQR_line_MHz": 1.42}, "O3": {"Vzz_1e21_V_per_m2": 8.79, "asymmetry": 0.08, "isotope": "17O", "quadrupole_coupling_size_MHz": 5.44, "highest_NQR_line_MHz": 1.63}, "O4": {"Vzz_1e21_V_per_m2": 9.04, "asymmetry": 0.01, "isotope": "17O", "quadrupole_coupling_size_MHz": 5.6, "highest_NQR_line_MHz": 1.68}}}, "structure": {"cell": {"a": 9.627, "c": 7.666}, "sites": [["K", "1a", 0, 0, 0], ["K", "2d", "1/3", "2/3", 0.0094], ["K", "6g", 0.0016, 0.3345, 0.2516], ["Lu", "1b", 0, 0, 0.5], ["Lu", "2d", "1/3", "2/3", 0.535], ["P", "6g", 0.0128, 0.6723, 0.2662], ["O", "6g", 0.0085, 0.1867, 0.6693], ["O", "6g", 0.0719, 0.7021, 0.0796], ["O", "6g", 0.1396, 0.6624, 0.3835], ["O", "6g", 0.1498, 0.4853, 0.713]], "relaxed_in": "r²SCAN", "starting_structure": "a measured one from the Crystallography Open Database"}, "ground_state": {"method": "r²SCAN", "program": "dft", "energy_above_hull_meV_per_atom": 0, "magnetic_order": "none"}, "run_times": {"this_property": ["r²SCAN single point with electric field gradients (42 atoms, 80 k-points): 16 s on 16 vCPUs (AMD EPYC)."]}}